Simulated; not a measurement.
{"formula": "LaRhO3", "space_group": "Pnma", "property": "spin–orbit splittings at the band edges", "method": {"name": "r²SCAN with spin–orbit coupling", "program": "dft", "known_error": "In our tests on 11 semiconductors with no atom heavier than tellurium, r²SCAN's split-off energies were typically 5% under the measured ones (in Carrier and Wei, arXiv:cond-mat/0403409), while its gaps are usually too narrow, and its spin splittings have had only one test against measurement (Sakano et al., arXiv:1205.3005)."}, "notes": ["The bands, and so the gap, were made self-consistent with spin–orbit coupling, with no atom moved.", "The crystal has an inversion, which with time reversal keeps every level twofold, so no band's spins are split."], "caution": "The crystal's structure or ground state is in some doubt; see the notes after the results.", "values": {"r²SCAN_gap_without_the_coupling_eV": 0.84, "r²SCAN_gap_with_the_coupling_eV": 0.83, "valence_top_at": "Γ", "conduction_bottom_at": "Γ", "valence_spin_splitting_meV": 0, "valence_spin_splitting_coefficient_α_eV_Å": 0, "conduction_spin_splitting_meV": 0, "conduction_spin_splitting_coefficient_α_eV_Å": 0}, "measured": ["Measured: band gap 1.6 eV (perovskite, approximate value).", "Measured: band gap 1.35 eV.", "Measured: band gap 1.6 eV."], "structure": {"cell": {"a": 5.75, "b": 7.904, "c": 5.517}, "sites": [["La", "4c", 0.0616, 0.25, 0.4843], ["Rh", "4a", 0, 0, 0], ["O", "4c", 0.476, 0.25, 0.5967], ["O", "8d", 0.2005, 0.5494, 0.6953]], "relaxed_in": "r²SCAN", "starting_structure": "a measured one from the Crystallography Open Database"}, "ground_state": {"method": "r²SCAN", "program": "dft", "energy_above_hull_meV_per_atom": 0, "magnetic_order": "none"}, "notes_on_the_results": {"notes": ["Without the coupling, the conduction edge at Γ has three levels within 169 meV. With it, the second pair of levels there lies 52 meV higher than the first, and the third 176 meV higher. The closest fit to one threefold level has a split-off energy of 42 meV. That doesn't count as a value, since they may be unrelated f levels of La.", "Without the coupling, the valence edge isn't a threefold level that lies clear of the other bands, so it gets no split-off energy.", "The remaining notes are on the crystal's structure and ground state.", "Learned potentials relaxed some other structures of this formula and put them higher, and DFT didn't calculate them, so one may still be lower.", "In our tests on compounds of Rh, Ir, Pd, Pt or Au with oxygen or a halogen, so narrow a gap in r²SCAN was typically 45 to 65% narrower than HSE06's, which may itself be too wide."]}, "run_times": {"this_property": ["r²SCAN+SOC single point with band energies (20 atoms, 72 k-points, with a search for the band edges): 9.4 min on 16 vCPUs (AMD EPYC)."]}}